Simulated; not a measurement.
{"formula": "DyRuB2", "space_group": "Pnma", "property": "Bader charges", "method": {"name": "r²SCAN, with Bader's analysis of the density", "program": "our DFT code", "known_error": "In our tests on ten compounds of lanthanides with 4f in the core, our DFT code's charge on the lanthanide was 0.03 to 0.08 e higher than VASP's, and no other element's differed by more."}, "notes": ["A Bader charge is not an oxidation state: in a salt it's usually smaller, and in an alloy it also counts how the atoms share the space.", "Our own script averages the atoms' charges, and gives any maximum of the density on a bond between two like atoms of a non-metal or metalloid to those atoms.", "Electrons between the atoms, as in an electride, count as an atom's unless the density has a maximum there.", "The remaining notes are on the crystal's structure and ground state.", "Dy is calculated as trivalent, with its 4f electrons held in the core, so their moment and levels are left out. Its PAW file is pslibrary's, regenerated with an added f projector that was set by agreement with VASP."], "values": {"mean_charges_e": {"Dy": 1.56, "Ru": -0.38, "B": -0.59}, "mean_basin_volumes_Å3": {"Dy": 14.3, "Ru": 16.8, "B": 9.2}}, "structure": {"cell": {"a": 5.878, "b": 5.3, "c": 6.344}, "sites": [["Dy", "4c", 0.0095, 0.25, 0.1631], ["Ru", "4c", 0.1823, 0.25, 0.682], ["B", "8d", 0.1308, 0.5843, 0.4605]], "relaxed_in": "r²SCAN", "starting_structure": "a calculated one from the Materials Project"}, "ground_state": {"method": "r²SCAN", "program": "our DFT code", "energy_above_hull_meV_per_atom": 0, "magnetic_order_without_4f_moments": "none"}, "run_times": {"this_property": ["Our DFT code, r²SCAN single point with Bader charges (16 atoms, 448 k-points): 22 s on 16 vCPUs (AMD EPYC)."]}}